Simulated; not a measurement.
{"formula": "MgHf2Zn3", "space_group": "P4/mmm", "property": "surface energy and work function", "of": {"face": "(1 0 1)", "termination": "HfZn, with MgZn at 0.99 Å beneath it as cut"}, "method": {"name": "r²SCAN on a slab", "program": "dft", "known_error": "In our r²SCAN tests, work functions were 0.2 eV too low on average and up to 0.7 (37 faces of 16 crystals), and five elements' mean surface energies within 21% of measurement; compounds' are untested."}, "notes": ["The surface stress is rough: in our test on one face of a metal, it went from 0.8 to 1.9 N/m with the mesh and the thickness.", "The slab is bare and stoichiometric. A learned potential (PET-OMat) chose its cut and starting positions, from which r²SCAN relaxed it. A reconstruction may have been missed, and no other thickness was tried.", "The values leave out spin–orbit coupling."], "structure": {"cell": {"a": 3.06, "c": 11.201}, "sites": [["Mg", "1a", 0, 0, 0], ["Hf", "2g", 0, 0, 0.3301], ["Zn", "1d", 0.5, 0.5, 0.5], ["Zn", "2h", 0.5, 0.5, 0.161]], "relaxed_in": "r²SCAN", "starting_structure": "a calculated one from the Alexandria database", "slab": {"atoms": 30, "thickness_A": 14.8, "surface_cell": {"a": 3.06, "b": 11.61, "gamma": 90.0}}}, "values": {"surface_energy_J_per_m2": 1.73, "work_function_eV": 3.8, "tensile_surface_stress_averaged_over_directions_N_per_m": 1.4, "outer_atoms_move_out_from_slab_middle_A": {"Hf": -0.17, "Zn": -0.03}}, "ground_state": {"method": "r²SCAN", "program": "dft", "energy_above_hull_meV_per_atom": 57, "magnetic_order": "none"}, "notes_on_the_results": {"notes": ["The cut breaks 22.5 Hf–Zn (2.88 Å), 11.3 Mg–Zn (2.82 Å), 8.4 Zn–Zn (3.06 Å), 5.6 Hf–Hf (3.06 Å) and 2.8 Mg–Mg (3.06 Å) bonds per nm², for the two new faces together.", "Another cut of this face gives 1.71 J/m², as the mean of its two sides.", "Another cut of this face gives 1.72 J/m², as the mean of its two sides."]}, "run_times": {"this_property": ["The learned potential PET-OMat, first guess at the structure, which DFT may not use (6 atoms): 15 s on 4 vCPUs (AMD EPYC).", "The learned potential PET-OMat, screening and relaxations of candidate slabs, 3 runs (at most 112 atoms): from 55 s (1 face) to 3.6 min (14 faces) on 16 vCPUs, summing to 5.6 min.", "r²SCAN relaxation in a fixed cell (6 atoms, 144 k-points, cell with vacuum, 4 steps): 23 s on 4 vCPUs (Intel Xeon).", "r²SCAN relaxation in a fixed cell, 5 runs (cell with vacuum): from 53 s (30 atoms, 48 k-points, 5 steps) to 77 s (60 atoms, 24 k-points, 5 steps) on 16 vCPUs (AMD EPYC), summing to 5.2 min.", "r²SCAN single point, 4 runs (6 atoms): from 40 s (1,944 k-points) to 93 s (1,980 k-points) on 4 vCPUs (Intel Xeon), summing to 3.9 min.", "r²SCAN single point, 6 runs: from 21 s (12 atoms, 1,188 k-points) to 72 s (30 atoms, 90 k-points, cell with vacuum) on 16 vCPUs, summing to 5.4 min.", "Together these used 4.6 vCPU-hours.", "These runs were for 6 cuts of its faces together."]}}